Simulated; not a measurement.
{"formula": "CuGaSeS", "space_group": "Cc", "property": "dielectric response", "method": {"name": "r²SCAN perturbation theory, at 0 K", "program": "dft"}, "notes": ["In our tests on crystals that have gaps under 1.5 eV and no Pb or Bi, the electronic permittivity was up to 40% off.", "Our six compounds of Cu had electronic permittivities 15 to 38% too high.", "The indices and the reflectance, at normal incidence, hold well below the gap and above the vibrations, and the polarisability is by Clausius and Mossotti's relation. A single permittivity is a mean over directions, and the single index and the reflectance follow from the mean electronic permittivity. The principal indices are listed lowest first, and the birefringence is their spread.", "Tensors have x along a and y in the plane of a and b, and a Born tensor is that of the atom at its site's listed position, with a row for each direction of the field.", "The listed frequencies are harmonic, at Γ and transverse, with each degenerate set given once. Stability away from Γ wasn't calculated.", "The static permittivity is for a cell that keeps its shape, so it leaves out any part from a piezoelectric strain.", "The remaining notes are on the crystal's structure and ground state.", "r²SCAN puts Cu's and Ag's filled d levels too high, so such a compound's gap is typically 0.6 to 1.1 eV too narrow, and can close."], "caution": "Some of these results are doubtful; see the notes after them.", "structure": {"cell": {"a": 7.725, "b": 7.727, "c": 6.614, "beta": 125.33}, "sites": [["Cu", "4a", 0, 0.1403, 0], ["Ga", "4a", 0.0201, 0.3806, 0.5007], ["Se", "4a", 0.1366, 0.1216, 0.7502], ["S", "4a", 0.139, 0.3764, 0.2509]], "relaxed_in": "r²SCAN", "starting_structure": "a calculated one from the Open Quantum Materials Database"}, "values": {"static_permittivity": 10.8, "electronic_permittivity": 8.35, "ionic_permittivity": 2.42, "refractive_index": 2.89, "principal_refractive_indices": [2.868, 2.888, 2.913], "birefringence": 0.045, "reflectance_below_the_gap": 0.236, "electronic_polarisability_Å3_per_formula_unit": 13.7, "static_permittivity_tensor": [[10.5, 0, 0.1], [0, 10.6, 0], [0.1, 0, 11.3]], "electronic_permittivity_tensor": [[8.35, 0, 0.13], [0, 8.34, 0], [0.13, 0, 8.36]], "born_charges_e": [{"site": "Cu", "mean": 0.76, "tensor": [[0.77, 0.12, -0.05], [-0.17, 0.77, -0.14], [-0.11, -0.14, 0.74]]}, {"site": "Ga", "mean": 2.72, "tensor": [[2.65, -0.23, 0.01], [0.22, 2.65, 0.02], [0.03, -0.03, 2.86]]}, {"site": "Se", "mean": -1.61, "tensor": [[-1.6, 0.24, -0.55], [0.21, -1.59, 0.45], [-0.48, 0.38, -1.64]]}, {"site": "S", "mean": -1.88, "tensor": [[-1.83, -0.21, 0.59], [-0.27, -1.83, 0.66], [0.55, 0.62, -1.97]]}], "infrared_active_frequencies_cm-1": [74, 74, 95, 98, 109, 110, 153, 156, 181, 186, 190, 220, 229, 241, 249, 279, 284, 312, 331, 338, 340], "permittivity_that_each_adds": [0.0, 0.0, 0.09, 0.01, 0.0, 0.0, 0.02, 0.02, 0.27, 0.08, 0.01, 0.08, 0.09, 0.6, 0.16, 0.04, 0.13, 0.21, 0.24, 0.0, 0.39], "other_optical_frequencies_cm-1": [], "highest_polar_longitudinal_frequency_cm-1": 367}, "ground_state": {"method": "r²SCAN", "program": "dft", "energy_above_hull_meV_per_atom": 5, "magnetic_order": "none"}, "notes_on_the_results": {"notes": ["The k-mesh may be coarse for the vibrations. It wasn't refined further, since a small error in their forces would change the static permittivity by under 4%.", "The least direct gap is only 0.90 eV in r²SCAN, whose gaps are usually too narrow, so the electronic permittivity and the figures that follow from it may be too large. In our tests r²SCAN's ε∞ was 7% above measurement in GaAs, but 29% in Cu₂O, whose band edge has d states.", "Of the 2.42 that the ions add to the mean permittivity, 0.60 comes from the vibration at 241 cm⁻¹ (kinetic energy 47% Se and 44% Ga), 0.39 from that at 340 cm⁻¹ (80% S and 19% Ga) and 0.27 from that at 181 cm⁻¹ (62% Se and 32% Cu). The polar vibrations' mean frequency, weighted by what each adds and taken over inverse squares, is 243 cm⁻¹. That leaves out those under 98 cm⁻¹, which together add only 0.09.", "The lowest optical vibration's kinetic energy is 61% Cu, 20% Se and 12% Ga, and the highest one's 80% S and 19% Ga."], "on_the_method": {"known_error": "In our tests against measurements, in r²SCAN, electronic permittivities over 5, in transition metals' compounds, were typically 16% too high (12 crystals), and static ones under 20 in those compounds were 13% off (10, mostly measured at room temperature)."}}, "run_times": {"this_property": ["r²SCAN DFPT Γ-point phonons, permittivity and Born charges with their ground state (8 atoms, 128 k-points, further k-points of its own for the field's response): 87 s on 16 vCPUs (AMD EPYC)."]}}